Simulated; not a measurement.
{"film": "amorphous In–Ga–Zn oxide (In:Ga:Zn = 1:4:1)", "defect": "an oxygen vacancy", "method": "Plane-wave PAW DFT in VASP 6.6.1, with the potentials In_d, Ga_d_GW, Zn, O and H, at 450 eV, in a periodic amorphous cell of about 72 metal atoms, made self-consistent at the one k-point (¼, ¼, ¼). Each run begins with a rough one in PBEsol, which in a charged cell gives a BRMIX warning, as it starts from neutral atoms. Every run is a single point at a structure that r²SCAN relaxed in our DFT code, in a cell that a learned potential had quenched. A defect's structure is a minimum from a search about one site. It needn't be the lowest there, nor its charge the stable one. The cell has one defect for about 100 O, and a uniform background cancels any charge. Its O are matched to the perfect film's by the least movement, which also names any vacant site, and a distance from the defect is from the nearest of that site and its H. r²SCAN and LAK are meta-GGAs, and HSE06 is a screened hybrid. A shift is a core electron's binding energy, as XPS sees it, less its element's mean in the perfect cell. An initial-state shift has no hole, and is that of the depth of r²SCAN's 1s level, for the metals too. A shift with the hole comes from the cost in total energy of taking an electron from one atom's O 1s, In 3d, Ga 2p or Zn 2p shell and out of the cell, while the valence electrons relax, without spin, and the atoms and the other core electrons are held. That cost less the 1s level's depth is set against its mean over eight O, or two atoms of that metal, drawn at random from the perfect cell, and the difference is added to the initial-state shift. A defect's cell is aligned with the perfect one on the levels of the half of the atoms that lie furthest from the defect. The atoms described are any hydroxyl's O, the nearest metal to any H on metal and, where electrons are trapped, the nearby metal or pair of metals whose spheres gain most s electrons in r²SCAN. Beside an H, those must also match the metals that hold the electrons in our DFT code. If that leaves no O or no metal, the most changed one is added, which is that within 4 Å whose 1s level the defect moves most, up or down. In, Ga and Zn count as bonded to O within 2.65, 2.35 and 2.5 Å, and to H within 2.45, 2.2 and 2.25, and H to O within 1.3.", "film's_making": "The film is modelled by 8 cubic, periodic and stoichiometric cells of 174 atoms, with no surface and no hydrogen of their own. A learned potential cooled each from a melt, at 10 K/ps from 1,900 to 700 K, at no pressure. r²SCAN relaxed the cells to zero pressure, though a cube keeps a shear stress of about 1 GPa, and aged them: it put a vacancy (neutral, and +2) or a proton at each O, or a hydride beside each metal atom, relaxed, undid that and relaxed again, and kept any form that was over 0.04 eV lower with no O–O or metal–metal bond. A wider search can still find lower ones. A sputtered or ALD film isn't made so, and its structure may differ.", "known_errors": "An initial-state shift can have the wrong sign beside a defect: in our first 450 or so defects, r²SCAN's hole added 0.4 to 1.0 eV at a hydroxyl, and took 0.3 to 1.0 eV from a metal with trapped electrons, 0.2 ± 0.1 from a hydride's metal and 0.1 ± 0.2 from an O beside a vacancy. Beside a charged defect that was alone, with no free carriers, the shifts would be roughly 0.2 eV higher for each positive charge and lower for each negative one, which can be 100% of them, and that isn't added. The few drawn atoms leave the zero of the shifts with a hole unsure by about 0.04 eV, or 8% of a shift of 0.5 eV. In five defects' cells, a cutoff of 600 eV or four k-points moved r²SCAN's shifts by at most 0.01 eV, or 2% of their mean size. Between gases, such shifts were within about 5% of those of PySCF with all electrons, though each metal had only two or three gases. No larger cell was tried, and no second code has repeated a film.", "lab_check": "Against hydroxyls' measured O 1s shifts in eight crystalline hydroxides and oxyhydroxides, r²SCAN's were 14% (0.16 eV) off on average, mostly too small, which passes our bar of 25%. LAK's and HSE06's were 12% off. In amorphous InGaZnO₄, ZnGa₂O₄ and ZnAl₂O₄, seven separations of O 1s from a metal's line, less the same in that metal's own oxide, were 92% (0.23 eV) off in r²SCAN, which misses that bar, though the sources themselves scatter by 0.1 to 0.3 eV. The shifts of metal–metal bonds in GaSe and InSe had the right sign and were 33% too small, but are too few for a test. No shift at a vacancy or a hydride was checked.", "series": "XPS shifts: oxygen vacancies in amorphous In–Ga–Zn oxide (In:Ga:Zn = 1:4:1)", "cell": {"name": "cell 8, site 91", "atoms_with_no_defect": "In12 Ga48 Zn12 O102", "side_Å": 12.8, "film's_density_g/cm³": 5.53}, "charge": "+2", "metals_about_the_vacant_site_in_the_perfect_film": "InGaZn", "atoms_within_4_Å_of_the_defect_or_described_below,_by_their_numbers_in_this_cell,_xyz_in_Å": "the vacant site: 0.00 0.00 0.00; Zn 63: -0.03 -1.51 -1.66; In 0: 1.88 1.03 1.04; O 87: -0.42 0.19 -2.64; Ga 19: -1.61 1.35 -1.76; O 145: 0.66 0.40 2.74; O 74: 1.53 -2.39 -0.51; O 159: 2.55 1.16 -1.19; O 158: -1.67 -2.40 -0.90; O 150: -1.55 2.68 -0.39; Ga 57: -1.15 0.15 2.94; O 147: 1.35 2.86 0.19; O 101: -2.99 0.37 -1.01; O 129: -2.47 0.87 1.85; O 134: -1.78 -1.48 2.29; O 140: 3.11 -0.57 1.36; Ga 56: -3.25 -1.42 -1.30; Ga 15: 3.33 -1.83 0.04; O 157: -0.36 2.84 -2.62; Ga 21: -2.78 2.52 1.07; O 127: 2.25 -1.36 -3.00", "atoms": [{"line": "O 1s of atom 157", "is": "the most changed O within 4 Å", "neighbours_(and_how_many_O_each_metal_has)": "Ga at 1.83 Å (5 O), Ga at 1.93 Å (6 O), Zn at 2.10 Å (4 O), Ga at 2.12 Å (5 O)", "from_the_defect_Å": 3.88, "in_the_perfect_film": "Ga at 1.81 Å (4 O), Ga at 1.89 Å (6 O), Zn at 2.05 Å (5 O)", "moved_from_there_Å": 0.31, "initial-state_shift_in_r²SCAN_eV": 0.71, "of_which_the_change_from_the_perfect_film_eV": 0.53, "shift_with_the_hole_eV": {"r²SCAN": 0.67, "LAK": 0.67, "HSE06": 0.7}}, {"line": "In 3d of atom 0", "is": "the most changed metal within 4 Å", "neighbours": "O at 2.04, 2.09, 2.18, 2.19 and 2.33 Å; nearest metal Zn at 3.15 Å", "from_the_defect_Å": 2.38, "in_the_perfect_film": "O at 2.08, 2.08, 2.14, 2.23, 2.38 and 2.39 Å; nearest metal Zn at 3.24 Å", "moved_from_there_Å": 0.32, "initial-state_shift_in_r²SCAN_eV": 0.8, "of_which_the_change_from_the_perfect_film_eV": 0.78, "shift_with_the_hole_eV": {"r²SCAN": 0.7, "LAK": 0.72, "HSE06": 0.78}}], "other_atoms_within_4_Å": {"columns": "the atom (and its neighbours), its distance from the defect in Å, its initial-state shift in r²SCAN, and the change in that from the perfect film, in eV", "rows": ["Zn 63 (4 O, was 5 O) 2.24 0.46 0.57", "O 87 (Ga3Zn) 2.68 0.72 0.48", "Ga 19 (5 O, was 4 O) 2.74 0.35 0.28", "O 145 (InGa2) 2.85 0.61 0.42", "O 74 (InGa2Zn) 2.88 0.83 0.26", "O 159 (InGa2) 3.05 0.16 0.32", "O 158 (Ga2Zn) 3.06 -0.06 0.24", "O 150 (Ga3) 3.12 0.26 -0.06", "Ga 57 (4 O) 3.16 -0.20 0.06", "O 147 (InGa3) 3.17 0.47 0.27", "O 101 (InGa2) 3.18 -0.29 -0.12", "O 129 (Ga3) 3.20 -0.05 -0.04", "O 134 (Ga3) 3.26 -0.29 0.00", "O 140 (InGaZn) 3.44 0.12 0.28", "Ga 56 (5 O) 3.78 -0.22 0.03", "Ga 15 (4 O) 3.80 0.07 0.10", "Ga 21 (4 O) 3.90 -0.12 -0.17", "O 127 (Ga3) 3.99 0.04 0.20"]}, "initial-state_shifts_in_r²SCAN_of_the_cell's_101_O": {"mean_change_from_the_perfect_film_of_the_13_within_4_Å_eV": 0.21, "greatest_eV": {"here": 1.35, "at_the_same_sites_in_the_perfect_film": 0.79}, "number_over_+0.8_eV": {"here": 2, "at_the_same_sites_in_the_perfect_film": 0}}, "rough_addition_to_the_shifts_beside_the_defect_if_it_were_alone,_with_no_background_or_free_carriers,_as_a_point_charge_in_the_film's_calculated_static_permittivity_eV": 0.44, "mean_seconds_for_one_hole_on_16_vCPUs,_with_the_last_two_starting_from_r²SCAN's_orbitals": {"the start in PBEsol": 313, "r²SCAN": 466, "LAK": 539, "HSE06": 3596}, "run_times": ["r²SCAN ground state, with core levels and field gradients, in VASP, 2 runs (173 to 174 atoms): 534 to 799 s each on 16 vCPUs (AMD EPYC).", "single points with a core hole in r²SCAN, then LAK, then HSE06, in VASP, 2 runs (173 atoms): 4,698 to 5,135 s each on 16 vCPUs (AMD EPYC).", "LAK ground state, with core levels and field gradients, in VASP (173 atoms): 970 s on 16 vCPUs (AMD EPYC).", "HSE06 ground state, with core levels and field gradients, in VASP (173 atoms): 2,538 s on 16 vCPUs (Intel Xeon)."]}